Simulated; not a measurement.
{"property": "adsorption energy", "adsorbate": "O", "adsorbate_name": "oxygen atom", "adsorbate_formula": "O", "surface": "bare tetragonal SrTiO₃(001), TiO₂-ended", "series": ["Adsorption of single atoms on bare tetragonal SrTiO₃(001), TiO₂-ended, changing the element", "Adsorption of OHx on bare tetragonal SrTiO₃(001), TiO₂-ended, changing the number of H", "Adsorption of O on bare TiO₂ and SrTiO₃, changing the form and face"], "definition": "The energy of the slab with one adsorbate, less those of the relaxed clean slab and the free adsorbate, so that a negative one means binding. It has no zero-point, thermal or spin–orbit term.", "method": "Plane-wave PAW DFT, with a dipole correction and Gaussian smearing of 0.01 eV, extrapolated to none. r²SCAN+rVV10 relaxed the slabs at a cutoff of 570 eV with a shifted 2×2 mesh. rev-vdW-DF2, RPBE-D3, HSE06-D3 and ωB97M-V are self-consistent single points on those structures, at 510 eV (570 for ωB97M-V). D3 is the dftd3 library's, with zero damping for RPBE and Becke–Johnson damping for HSE06. The free adsorbate is in a box, at Γ. The DFT code's cutoffs are the middle of a smooth edge, and its single points have its search for lower electronic states. The slab's runs have no spin, and that with the adsorbate was tested for a magnetic state.", "slab": "The slab was cut from the bulk crystal, with 5 planes, of which the lowest 2 are held. Its back is bare and relaxed. Its cell has 24 Ti, 64 O and 16 Sr, and one adsorbate on one side, which is 0.83 per nm².", "search": "The learned potential PET-MAD with D3 proposed poses from 64 starts and 8 further moves. DFT took a few steps in 12 trials, starting with 0 or 2 unpaired electrons, and went on to relax 4. The search didn't look for reactions with the surface or for sites beneath it, which may lie lower. Starts were put in contact, so a barrier may lie between the gas and a structure here.", "known_errors": "Against 25 measured energies of small molecules on bare MgO, TiO₂ and ZnO, r²SCAN+rVV10 passed our check. It missed them by 0.12 eV on average (20% of their mean), always binding too strongly, and changes between like cases by 0.08 eV (23%). The other methods' errors in the energies were 9% in rev-vdW-DF2, 17% in RPBE-D3, 24% in HSE06-D3 and 19% in ωB97M-V. None of those adsorbates was a radical or a reactive fragment, so this case counts as unchecked. In 76 adsorptions of molecules on silicon and, less often, its oxide and nitride, mostly weak ones, the mean differences from our values corrected to CCSD(T) were 8% (0.05 eV) for r²SCAN+rVV10, 10% for rev-vdW-DF2, 12% for ωB97M-V, 15% for RPBE-D3 and 17% for HSE06-D3. In 70 random cases, two searches that were at least as thorough as this one differed by over 0.05 eV in five (by up to 1.2 eV, or about 50%), and in a sixth only one of them found a minimum with the molecule whole. So a lower structure is missed in a few per cent or more. In 25 cases, 1.3 to 2 times the area moved the energy by 0.02 eV on average (1%), and 0.19 at most. In 27 cases on nine crystalline faces, a slab half as thick again moved it by 0.01 eV on average (1%) and 0.08 at most, but on rutile TiO₂(110) the thickness moved it by up to 0.3 eV (12%).", "notes": ["This slab is the plain cut of the crystal's low-temperature form, and leaves out any reconstruction of the real face.", "Relaxed again without the adsorbate, the slab ended 0.02 eV below its first form in r²SCAN+rVV10, and the energies count from that lower one."], "adsorption_energy_eV": {"r²SCAN+rVV10": -2.61, "rev-vdW-DF2": -2.9, "RPBE-D3": -2.5, "HSE06-D3": -2.47, "ωB97M-V": -2.5}, "the_same_from_half_of_O2_eV": {"r²SCAN+rVV10": 0.22, "rev-vdW-DF2": 0.18, "RPBE-D3": 0.4, "HSE06-D3": 0.24, "ωB97M-V": 0.18}, "in_r²SCAN+rVV10": {"geometry": {"about": "A bond here is a distance within 0.4 Å of the sum of two covalent radii, or 0.3 Å with H.", "binding": "It is bonded to 1 O and 1 Ti of the surface.", "bonds_to_the_surface": {"adsorbate O to surface Ti (which had bonds to 5 O)": {"ang": [1.89], "bond_index_ICOBI": [0.8]}, "adsorbate O to surface O (which had bonds to 2 Sr and 2 Ti)": {"ang": [1.45], "bond_index_ICOBI": [0.96]}}, "height_of_its_lowest_O_over_the_outermost_O_and_Ti_ang": 1.32, "largest_move_in_the_slab_but_for_H_ang": {"Ti": 0.2}, "shortest_distance_to_its_periodic_images_ang": 11.0}, "parts_of_the_energy_eV": {"straining_the_slab": 0.66, "joining_the_two_in_those_shapes": -3.27}, "rVV10's_term_within_the_whole_eV": -0.09, "bader_charges_e": {"net_on_the_adsorbate's_atoms": -0.52, "at_its_closest_bonds_before_and_after": {"surface Ti (which had bonds to 5 O)": [2.29, 2.28], "surface O (which had bonds to 2 Sr and 2 Ti)": [-1.25, -0.76]}}, "shift_of_the_vacuum_level_on_adsorption_eV": 0.2, "moments_muB": {"free_adsorbate": 2.0, "clean_slab": 0.0, "slab_with_the_adsorbate": 0.0, "of_which_on_the_adsorbate_by_hirshfeld": 0.0}, "vibrations": {"about": "Harmonic and unscaled. The slab is fixed but for atoms bonded to the adsorbate (unless 6.5 or more times as heavy as their partner), so some modes are partly the slab's. The zero-point change is with all of it fixed. The adsorbed list has only modes with over 12% of their kinetic energy on the adsorbate. Modes against the surface are rough, and those under 100 cm⁻¹ aren't listed.", "adsorbed_per_cm": [915], "change_of_zero_point_energy_on_adsorption_eV": 0.08}, "structure": {"about": "In Å, from the slab's nearest atom, with z along the outward normal.", "cell_ang": [[11.005, 0.0, 0.0], [0.0, 11.005, 0.0], [0.0, 0.0, 25.0]], "adsorbate": ["O -0.44 0.43 1.32"], "nearest_atoms_of_the_slab": ["O 0.00 0.00 0.00", "Ti -1.53 1.35 0.07", "O -2.82 0.02 -0.07", "O 0.02 2.78 -0.10", "Ti 1.44 -1.56 -0.05", "O 2.73 0.00 0.07", "O 0.04 -2.75 0.07", "O -1.40 1.35 -1.91", "O -2.75 2.78 0.11", "Sr 1.35 1.32 -1.81", "Sr -1.40 -1.43 -1.79"]}}, "orbital_levels_from_the_vacuum_eV": {"about": "A thin slab's edges differ from a thick crystal's, and may be those of either face. An empty level within 1.2 eV of the vacuum is left out.", "r²SCAN+rVV10": {"free_adsorbate": {"highest_filled": -7.89, "lowest_empty": -5.43}, "clean_slab_on_the_mesh": {"highest_filled": -5.65, "lowest_empty": -3.75}, "with_the_adsorbate_on_the_mesh": {"highest_filled": -5.76, "lowest_empty": -3.96, "shares_of_those_on_the_adsorbate": [0.39, 0.0]}}, "HSE06": {"free_adsorbate": {"highest_filled": -9.06, "lowest_empty": -4.72}, "clean_slab_on_the_mesh": {"highest_filled": -6.31, "lowest_empty": -3.27}, "with_the_adsorbate_on_the_mesh": {"highest_filled": -6.54, "lowest_empty": -3.5, "shares_of_those_on_the_adsorbate": [0.3, 0.0]}}}, "runs_below": "They are those on the slab with its adsorbate, and any that ran out of memory. The references' had like inputs, and are left out with their warnings. The first steps were stopped after six on purpose, which the DFT code can call a failure.", "run_times": ["search for poses with the learned potential PET-MAD-S 1.6.0 and D3 (105 atoms): 442 s on 16 vCPUs (Intel Xeon).", "r²SCAN+rVV10 first steps from several poses in the DFT code, 3 runs (105 atoms): 598 to 1,050 s each on 8 vCPUs (AMD EPYC).", "r²SCAN+rVV10 relaxation, 4 runs (105 atoms): 216 to 355 s each on 8 vCPUs (AMD EPYC, Intel Xeon).", "r²SCAN+rVV10 forces at displaced structures, for vibrations, in the DFT code (105 atoms): 2,016 s on 8 vCPUs (Intel Xeon).", "r²SCAN+rVV10 single point (105 atoms): 790 s on 16 vCPUs (Intel Xeon).", "rev-vdW-DF2 and RPBE single points (105 atoms): 134 s on 8 vCPUs (Intel Xeon).", "run in the DFT code that needed more memory, 4 runs: 492 to 1,560 s each on 8 vCPUs (AMD EPYC, Intel Xeon).", "HSE06 single point (105 atoms): 707 s on 16 vCPUs (AMD EPYC).", "ωB97M-V single point (105 atoms): 1,874 s on 16 vCPUs (AMD EPYC)."]}